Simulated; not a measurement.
{"formula": "FeSi", "space_group": "Pm-3m", "property": "optical response and colour of a metal", "method": {"name": "r²SCAN", "program": "dft", "known_error": "In our tests on 21 metals, its reflectance near 633 nm missed the measured one by 4 percentage points in the median, but by 19 to 28 in copper, TiN and AuAl₂, and in an earlier test by 38 in VN."}, "notes": ["The spectrum is that of independent particles, without local fields or spin–orbit coupling. The free electrons' damping isn't calculated, but taken as 0.1 eV. The transitions between bands are smeared by 0.1 eV, and their lifetimes, which would smooth peaks and dips, are left out.", "A reflectance is a flat surface's at normal incidence, and the colour is that of its mirror reflection in daylight. They and ε are means over polarisations. The film is free-standing and has that mean ε, and the sunlight is AM1.5G. The sphere is far smaller than the wavelength, and a value for a range is a mean over photon energy. The dip is the lowest clear local minimum from 390 to 750 nm, and its place is only rough.", "The lowest plasmon is taken as the first energy at which ε₁ rises through zero with an ε₂ under 2, or under 5 if that zero is sharp.", "The remaining notes are on the crystal's structure and ground state.", "r²SCAN puts the magnetic metals Cr, Fe and Co too low in energy beside many of their compounds, so one that has been made can seem unstable, most of all where that element is among its competing phases."], "structure": {"cell": {"a": 2.727}, "sites": [["Fe", "1a", 0, 0, 0], ["Si", "1b", 0.5, 0.5, 0.5]], "relaxed_in": "r²SCAN", "starting_structure": "a calculated one from the Materials Cloud three-dimensional crystals database, as copied in the data set Massive Atomic Diversity"}, "values": {"unscreened_plasma_energy_of_free_electrons_eV": 2.49, "lowest_plasmon_eV": null, "interband_onset_eV": null, "reflectance_percent": {"450 nm": 43, "550 nm": 50, "633 nm": 45, "650 nm": 44}, "permittivity_at_633_nm": {"ε1": 14, "ε2": 15}, "dip_in_reflectance": {"wavelength_nm": 460, "reflectance_percent": 43}, "interband_ε2": {"0.5 eV": 28, "0.75 eV": 23, "1 eV": 18, "1.25 eV": 15, "1.5 eV": 14, "2 eV": 16, "3 eV": 18, "5 eV": 7.6}, "colour_CIELAB": {"L*": 75, "a*": -6, "b*": 4, "C*": 7}, "sunlight_absorbed_by_an_opaque_piece_percent": 53, "daylight_through_a_10_nm_film_percent": 22, "absorption_of_a_small_sphere_in_water_um2_per_um3": {"400 to 700 nm": 10, "700 to 1350 nm": 5.1}, "mean_interband_ε2_from_800_to_2500_nm": 19}, "ground_state": {"method": "r²SCAN", "program": "dft", "energy_above_hull_meV_per_atom": 6, "magnetic_order": "none"}, "notes_on_the_results": {"notes": ["The mean ε₁ first rises through zero at 0.63 eV, but with an ε₂ of 27 that is too damped to count as a plasmon. The mean ε has no plasmon up to 24 eV.", "Up to 8 eV, the mean ε₂ of the transitions between bands has a local peak of 23 at 2.3 eV. It is already over 1 at 0.3 eV, the lowest energy that is looked at, so no onset is given.", "Between 0.5 and 5 eV, a small sphere of it in water absorbs with its most prominent peak at 3.72 eV, where its cross-section for each volume is 51 μm² per μm³ and ε is −0.74 + 6.6i. The sphere's plasmon needs ε₁ near −3.5 and a small ε₂.", "The remaining notes are on the crystal's structure and ground state.", "The crystal lies 6 meV per atom above another structure of this formula, one from the Materials Project in space group P2_13."]}, "run_times": {"this_property": ["r²SCAN single point with independent-particle optics (2 atoms, 2,916 k-points, 13 empty bands): 13 s on 4 vCPUs (AMD EPYC)."]}}